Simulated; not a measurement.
{"formula": "Mn2SiO4", "space_group": "P2_12_12_1", "property": "relaxed structure and ground state", "method": {"name": "rVV10", "program": "VASP 6.6.1", "in_general": "The crystal is relaxed with density functional theory in VASP, a plane-wave PAW code, using rVV10, a nonlocal van der Waals functional, with spin. DFT starts from a learned potential's guess (PET-MAD or PET-OMat) where that lies near the starting structure, and from the starting structure too where the guess goes far. A few collinear magnetic orders are tried wherever a moment survives, and the relaxation keeps the starting symmetry unless such an order lowers it. All this is at 0 K, for perfectly ordered crystals, without zero-point energy, spin–orbit coupling or a Hubbard U. VASP gives the energies, forces and stresses, and our own optimiser moves the atoms and the cell, with the stress corrected for the finite cutoff.", "caveats": ["This functional's exchange is a GGA's, which makes a magnetic insulator's gap far too narrow, or closes it. In our test rev-vdW-DF2 gave NiCl₂ 1.0 eV, where HSE06 gave 4.2."]}, "notes": ["This functional's exchange is a GGA's, which makes a magnetic insulator's gap far too narrow, or closes it. In our test rev-vdW-DF2 gave NiCl₂ 1.0 eV, where HSE06 gave 4.2."], "caution": "Some of these results are doubtful; see the notes after them.", "values": {"volume_Å3_per_atom": 11.95, "density_g_per_cm3": 4.01, "formation_energy_eV_per_atom": -2.06, "band_gap_eV": 1.21, "least_direct_gap_eV": 1.31, "magnetic_order": "antiferromagnetic", "net_spin_moment_μB_per_formula_unit": 0.0, "largest_atomic_spin_moment_μB": 3.96}, "structure": {"cell": {"a": 4.956, "b": 6.271, "c": 10.766}, "sites": [["Mn", "4a", 0.0077, 0.0413, 0.0363], ["Mn", "4a", 0.0112, 0.1937, 0.7182], ["Si", "4a", 0.057, 0.536, 0.1494], ["O", "4a", 0.1834, 0.7559, 0.0867], ["O", "4a", 0.1867, 0.3338, 0.0708], ["O", "4a", 0.2086, 0.5337, 0.2891], ["O", "4a", 0.2263, 0.9723, 0.8404]], "relaxed_in": "rVV10", "starting_structure": "a measured one from the Crystallography Open Database", "before_relaxation": {"space_group": "Pnma", "cell": {"a": 10.6, "b": 6.258, "c": 4.903}, "sites": [["Mn", "4a", 0, 0, 0], ["Mn", "4c", 0.2197, 0.25, 0.488], ["Si", "4c", 0.4034, 0.25, 0.9275], ["O", "4c", 0.044, 0.25, 0.711], ["O", "4c", 0.4069, 0.25, 0.2577], ["O", "8d", 0.1636, 0.5417, 0.2874]]}}, "measured": ["The calculation began from the structure of COD 9015849 (Yamazaki and Toraya, Journal of Applied Crystallography, 1999, doi:10.1107/S0021889898010206)."], "notes_on_the_results": {"notes": ["Relaxed Mn₂SiO₄: space group P2_12_12_1, 28 atoms in the primitive cell, 11.95 Å³ per atom, 4.01 g/cm³", "The crystal began in space group Pnma with 28 atoms in the primitive cell, and lost some of that symmetry.", "Neighbours: Mn1 and Mn2 have 6 O (5 at 2.06 to 2.41 and 1 at 2.79 Å). Si has 4 O at 1.64 to 1.68 Å [SiO₄ tetrahedron, angles 102 to 115°]. O1 and O2 have 1 Si at 1.65 to 1.66 Å and 3 Mn (2 at 2.06 to 2.12 and 1 at 2.79 Å). O3 and O4 have 1 Si at 1.64 to 1.68 Å and 3 Mn at 2.07 to 2.41 Å. The shortest Mn–Si distance is 2.83 Å, Mn–Mn 3.21 Å and Si–Si 3.85 Å.", "DFT ends in this structure from a learned potential's guess, which lay near the starting structure.", "Formation energy: −2.060 eV per atom, from antiferromagnetic γ-Mn (space group I4/mmm, not its usual form), Si (space group Fd-3m) and O₂ molecules.", "Magnetism: antiferromagnetic, with no net moment. Spins are opposed in all of the Mn2–Mn2 pairs at 3.21 Å and in all of the Mn1–Mn2 pairs at 3.42 Å. The moments within atomic spheres, whose radii are about 0.4 of each atom's shortest bond and so grow with it, are Mn2 ±3.96, Mn1 ±3.96 μB.", "This is the lowest state found from 35 collinear starts. On the structure relaxed from parallel spins, rougher runs with fewer k-points give the states these energies in meV per Mn, by the share of Mn–Mn pairs that are opposed: this order (all at 3.16 Å, half at 3.70 Å, 2/3 at 5.62 Å, none at 5.82 Å and 5/6 at 5.87 Å), −72; all at 3.16 Å, half at 3.70 Å, 2/3 at 5.62 Å, none at 5.82 Å and half at 5.87 Å, −72; none at 3.16 Å, all at 3.70 Å, none at 5.62 Å, all at 5.82 Å and 2/3 at 5.87 Å, −71; all at 3.16 Å, half at 3.70 Å, 1/3 at 5.62 Å, all at 5.82 Å and 5/6 at 5.87 Å, −71; parallel, 0. With each relaxed and with the full k-points, this state lies 86 meV per Mn below parallel spins. The list leaves out further states, from −71 up.", "By our own fit to the orders' energies, the couplings compete. So a non-collinear order, which this search leaves out, is likely to be lower on the undistorted crystal, although this order's distortion can make up for that.", "Band gap (rVV10): 1.21 eV, indirect, from a point near k = (0.43, 0.17, 0) to Γ. The least direct gap is 1.31 eV, at Γ. Here k is in the reciprocal axes of the conventional cell."]}, "run_times": {"this_calculation": ["The learned potential PET-OMat, first guess at the structure, which DFT may not use (28 atoms): 11 s on 4 vCPUs (Intel Xeon).", "VASP, rVV10 single point, 44 runs (spin-polarised): from 2.3 min (28 atoms, 32 k-points, light settings) to 13 min (56 atoms, 16 k-points, light settings) on 32 vCPUs, summing to 3.3 h.", "The learned potential PET-OMat, finite-difference Hessian to precondition DFT's relaxation, 5 runs (28 atoms): 10 to 13 s each on 4 vCPUs, summing to 56 s.", "VASP, rVV10 relaxation, 5 runs (28 atoms, spin-polarised): from 8.5 min (18 k-points, 4 steps) to 23 min (18 k-points, 13 steps) on 32 vCPUs, summing to 71 min.", "VASP, rVV10 single point with band energies (28 atoms, 72 k-points, bands at 122 k-points, spin-polarised): 20 min on 32 vCPUs (Intel Xeon).", "Together these used 154 vCPU-hours."]}}